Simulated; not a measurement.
{"formula": "AgNiF5", "space_group": "C2/c", "property": "magnetic ground state among collinear orders", "method": {"name": "r²SCAN+U (U = 2.4 eV on Ni)", "program": "dft", "known_error": "On oxides and halides with a U in our tests, it told rightly whether a magnet has a net moment or is an antiferromagnet in 158 of 184, missed measured ordered moments by 0.3 μB on average, and gave an order to 10 of 11 that really have none. Its competing phases and elements may have used any of our builds. Put on one zero, their energies agreed within 0.13 meV per atom in nine of ten, but about one magnetic run in fifty ended in another state."}, "notes": ["The moments are spins alone, and a site's is that within a sphere whose radius is about 0.4 of its atom's shortest bond.", "In our tests on five chlorides and bromides, the gap in r²SCAN with a U was up to 1.5 eV too narrow. We have tested no fluoride, whose gap may be several eV too narrow."], "caution": "Some of these results are doubtful; see the notes after them.", "values": {"magnetic_order": "antiferromagnetic", "kind_of_order_is_decided_in_this_method": true, "net_moment_μB_per_formula_unit": 0.0, "site_moments_μB": {"Ag": [0.03, -0.03], "Ni": [1.68, -1.68]}, "list_of_orders": [{"order": "spins opposed in all of the Ni–Ni pairs at 3.74 Å, half at 5.16 Å and all at 6.66 Å", "energy_meV_per_magnetic_atom": -10.7}, {"order": "the ground state's order (spins opposed in all of the Ni–Ni pairs at 3.74 Å, all at 5.16 Å and all at 6.66 Å)", "energy_meV_per_magnetic_atom": -9.4}, {"order": "spins opposed in all of the Ni–Ni pairs at 3.74 Å, half at 5.16 Å and none at 6.66 Å", "energy_meV_per_magnetic_atom": -8.7}, {"order": "spins opposed in half of the Ni–Ni pairs at 3.74 Å, half at 5.16 Å and half at 6.66 Å", "energy_meV_per_magnetic_atom": -8.1}, {"order": "parallel spins", "energy_meV_per_magnetic_atom": 0}]}, "structure": {"cell": {"a": 7.083, "b": 7.5, "c": 7.498, "beta": 112.05}, "sites": [["Ag", "4a", 0, 0, 0], ["Ni", "4b", 0, 0.5, 0], ["F", "4e", 0, 0.4412, 0.25], ["F", "8f", 0.0374, 0.2483, 0.9493], ["F", "8f", 0.1996, 0.0503, 0.3827]], "relaxed_in": "r²SCAN+U (U = 2.4 eV on Ni)", "starting_structure": "a calculated one, made by putting other elements into a structure from the Materials Project or the Crystallography Open Database and relaxing it with the learned potential PET-OMat"}, "ground_state": {"method": "r²SCAN+U", "program": "dft", "energy_above_hull_meV_per_atom": 19}, "notes_on_the_results": {"notes": ["By their coarse meshes of k-points, the list's energies can be several meV off.", "Spins are opposed in all of the Ni–Ni pairs at 3.75 Å and in all at 5.16 Å. The spins form alternating (1 0 −1) layers, 3.0 Å apart. The pairs that F bridges at over 140° are Ni–F–Ni at 3.75 Å (154°), all opposed.", "No state is clearly lower than this one, of those found from 12 collinear starts. The list's distances and energies, per Ni, are from rougher runs with fewer k-points, on the structure relaxed from parallel spins. With the two compared states relaxed and with the full k-points, this state lies 9.5 meV per Ni below parallel spins. The list leaves out further states, from −7.5 up.", "By our own fit to the orders' energies, the couplings compete. So a non-collinear order, which this search leaves out, may be lower."]}}